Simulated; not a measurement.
{"formula": "KBaPSe4", "space_group": "Pnma", "property": "refractive index and optical absorption", "method": {"name": "r²SCAN+rVV10 by independent particles, moved to HSE06's gap, without excitons, local fields, phonons or spin–orbit coupling", "program": "dft", "known_error": "In our tests on 54 crystals with direct gaps over 1.2 eV, it missed the refractive index measured below the gap by 3% on average, while Abbe numbers were about a quarter too high, and absorption near the edge was often only half the measured."}, "notes": ["Local fields, which are strong in a molecule or a molecular ion, would lower the index most along its bonds, and can halve the birefringence.", "The onsets share the error of HSE06's gap. In our tests on 150 semiconductors to which it gave 1 to 4 eV, HSE06 missed the measured gap by 0.3 eV on average, and was up to about 1 eV too narrow in ionic ones.", "The remaining notes are on the crystal's structure and ground state.", "The gap in r²SCAN+rVV10 is typically 20 to 30% too narrow, by our tests."], "caution": "Some of these results are doubtful; see the notes after them.", "structure": {"cell": {"a": 12.119, "b": 6.987, "c": 10.219}, "sites": [["K", "4c", 0.1211, 0.25, 0.1683], ["Ba", "4c", 0.1448, 0.25, 0.6156], ["P", "4c", 0.3206, 0.25, 0.897], ["Se", "4c", 0.4202, 0.25, 0.0788], ["Se", "4c", 0.4189, 0.25, 0.7154], ["Se", "8d", 0.2142, 0.5043, 0.893]], "relaxed_in": "r²SCAN+rVV10", "starting_structure": "a measured one from the Crystallography Open Database"}, "values": {"refractive_index_at_long_wavelengths": 2.22, "electronic_permittivity": 4.91, "refractive_index_at_589_nm": 2.36, "refractive_index_at_589_nm_by_polarisation": {"along a": 2.29, "along b": 2.45, "along c": 2.34}, "birefringence_at_long_wavelengths": 0.075, "birefringence_at_589_nm": 0.166, "abbe_number": null, "onset_of_direct_absorption_at_1_per_μm_eV": 2.42, "onset_above_band_gap_eV": 0.37, "onset_of_direct_absorption_at_10_per_μm_eV": 3.71, "direct_absorption_at_589_nm_per_μm": 0.16, "efficiency_of_an_ideal_solar_cell_0.5_μm_thick_by_direct_absorption_percent": 12.2}, "ground_state": {"method": "r²SCAN+rVV10", "program": "dft", "energy_above_hull_meV_per_atom": 0, "magnetic_order": "none"}, "notes_on_the_results": {"notes": ["Every transition is moved up by 0.61 eV, which makes the least direct gap 2.05 eV, as in HSE06. That is also its band gap.", "The transition across r²SCAN+rVV10's least direct gap, at Γ, is weak: its Kane energy 2|p|²/m is 0.08 eV, as a mean over polarisations (0.00 along a, 0.23 along b and 0.00 along c). The first transition at that point whose mean Kane energy is 1 eV or more lies 1.17 eV higher.", "Direct absorption that is under 1 per μm, but can still matter in a thick piece, begins at the least direct gap of 2.05 eV.", "Some polarisation reaches 1 per μm at 2.30 eV, and at 2.91 eV all of them do, a spread of 0.61 eV. By axis, it is first reached at 2.91 eV along a, 2.30 eV along b and 2.83 eV along c.", "Up to 9 eV, the mean ε₂, smoothed by 0.1 eV, has peaks of 7.4 at 6.3 eV and 7.5 at 7.6 eV.", "Light of 589 nm lies above the direct gap, so the index there is the real part of a complex one, which we haven't tested and which can change fast with the wavelength. The mean index rises by 0.1171 from 656 to 486 nm, for an Abbe number of 11.6, which doesn't count, since the crystal absorbs at or near those wavelengths.", "Sunlight (AM1.5G) offers 13.5 mA/cm² above the band gap of 2.05 eV, of which a film 500 nm thick on a mirror, with no reflection at its front, absorbs 7.7. With only the radiative loss of a perfect absorber with that gap, a film's efficiency would be 12.2%."]}, "run_times": {"this_property": ["HSE06 single point with band energies (28 atoms, 12 k-points, bands at 4 k-points): 56 s on 32 vCPUs (AMD EPYC).", "r²SCAN+rVV10 single point with independent-particle optics (28 atoms, 24 k-points, 346 bands, k·p interpolation between the k-points): 80 s on 16 vCPUs (AMD EPYC).", "r²SCAN+rVV10 single point with independent-particle optics (28 atoms, 24 k-points, 1 k-point for the optics, 65 empty bands): 40 s on 16 vCPUs (AMD EPYC).", "Together these used 62 vCPU-minutes."]}}